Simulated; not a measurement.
{"material": "amorphous B₀.₅Mg₀.₅O₀.₉₁N₀.₂₃ on 4H-SiC", "family": "amorphous insulators on GaN and silicon carbide", "design": {"channel": "4H-SiC", "host": "B", "guest": "Mg", "share": 0.5, "nitrogen": 0.2}, "what": "one periodic stack of amorphous B₀.₅Mg₀.₅O₀.₉₁N₀.₂₃ and 4H-SiC(0001), with two interfaces", "formula": "Mg30B30C120H24N16O63Si120", "method": "Quenched from the melt with the learned potential PET-MAD, and partly relaxed in r²SCAN with the channel's inner planes held. The barriers use this stack's line-up, HSE06 edges for the channel, and dielectric-dependent PBE0 edges for the vibrating glass. The channel is two mirrored halves, whose backs are capped with hydrogen and face each other across a gap.", "check_against_measurements": {"summary": "Barriers for holes were compared with 18 photoemission values from three groups, mostly of simple oxides on GaN. A change of insulator within one group's values was 0.63 eV off, against 1.03 eV for predicting no change, but among the metal oxides alone it was hardly better than predicting no change. Barriers for electrons failed the same check (1.6 eV off, no better than no change), and oxynitrides, the interface's own dipole and the other properties are unchecked.", "properties": {"barrier for holes": {"bar": "missed, with an error in a change of 0.63 eV, where 0.5 was allowed and predicting no change gives 1.03", "least_change_taken_as_resolved": "0.65 eV"}}, "failed": {"barrier for electrons": "an error in a change of 1.63 eV, against a bar of 0.50 and 1.60 for predicting no change"}}, "known_limit": "Against 12 measured cases on GaN and SiC, ten of this method's conduction edges were within about 0.8 eV, as often high as low. MgO's was about 3 eV too low, and that of an oxide of Al and Ti 1.5 eV too high. So a change in the barrier for electrons between insulators was no better than predicting none.", "caveats": ["By our own rule, a cell is partly crystallised if its cations' strongest Bragg peak is over half a perfect crystal's. Glassy ones have 0.15 to 0.4 of it, and some lie between.", "The hybrid's gaps of these glasses can miss those of real films by about 2 eV either way. Silica's is 9.9 eV against a measured 8.9 (Afanas'ev and Stesmans, 2000), and MgO's barriers on GaN are 2.3 eV for holes and 0.1 for electrons, against a measured 1.2 and 2.8 (Supardan and colleagues, 2019)."], "why_null": "On GaN, this method put the conduction edge about 3 eV too low for MgO, and 1.5 eV too high for an oxide of Al and Ti, so it gives no barrier for electrons for insulators like those.", "quench_ps": 13.8, "partly_crystallised": false, "strongest_bragg_peak_of_the_cations": 0.137, "barriers_ev": {"electrons": null, "holes": 2.681}, "r2scan_gap_at_one_k_point_ev": 1.304, "largest_force_left_ev_angstrom": 0.096, "structure_from_learned_potential": {"lattice_angstrom": [[9.228, 5.328, 0.0], [-9.228, 5.328, 0.0], [0.0, 0.0, 48.247]], "sites_fractional": [["Si", 0.0006, 0.4966, 0.5702], ["Si", 0.1563, 0.8257, 0.5677], ["Si", 0.0028, 0.0009, 0.5685], ["Si", 0.1654, 0.3323, 0.5671], ["Si", 0.3328, 0.6671, 0.5681], ["Si", 0.3391, 0.1718, 0.5665], ["Si", 0.502, 0.4995, 0.5655], ["Si", 0.6668, 0.834, 0.5687], ["Si", 0.4964, 0.9987, 0.5684], ["Si", 0.6619, 0.3343, 0.5684], ["Si", 0.8351, 0.6681, 0.5671], ["Si", 0.8287, 0.1678, 0.5705], ["C", 0.1643, 0.6628, 0.5549], ["C", 0.3289, 0.9976, 0.5558], ["C", 0.1682, 0.1663, 0.555], ["C", 0.3341, 0.5006, 0.5549], ["C", 0.5004, 0.8337, 0.5551], ["C", 0.502, 0.3347, 0.5528], ["C", 0.6682, 0.6685, 0.555], ["C", 0.8346, 0.0025, 0.5567], ["C", 0.6635, 0.1677, 0.5559], ["C", 0.8336, 0.4988, 0.5565], ["C", 0.9969, 0.8341, 0.554], ["C", 0.9968, 0.3307, 0.5556], ["Si", 0.1659, 0.6654, 0.516], ["Si", 0.3325, 0.9993, 0.5162], ["Si", 0.1666, 0.1662, 0.5157], ["Si", 0.3332, 0.5004, 0.5157], ["Si", 0.5, 0.8334, 0.516], ["Si", 0.5006, 0.3333, 0.5147], ["Si", 0.6672, 0.6675, 0.5156], ["Si", 0.8337, 0.0009, 0.5166], ["Si", 0.6663, 0.167, 0.5163], ["Si", 0.8337, 0.4995, 0.5164], ["Si", 0.9995, 0.8338, 0.5154], ["Si", 0.9988, 0.3328, 0.5163], ["C", 0.1667, 0.5, 0.5029], ["C", 0.3333, 0.8333, 0.5029], ["C", 0.1667, 1.0, 0.5029], ["C", 0.3333, 0.3333, 0.5029], ["C", 0.5, 0.6667, 0.5029], ["C", 0.5, 0.1667, 0.5029], ["C", 0.6667, 0.5, 0.5029], ["C", 0.8333, 0.8333, 0.5029], ["C", 0.6667, 1.0, 0.5029], ["C", 0.8333, 0.3333, 0.5029], ["C", 0.0, 0.6667, 0.5029], ["C", 0.0, 0.1667, 0.5029], ["Si", 0.1667, 0.5, 0.4636], ["Si", 0.3333, 0.8333, 0.4636], ["Si", 0.1667, 1.0, 0.4636], ["Si", 0.3333, 0.3333, 0.4636], ["Si", 0.5, 0.6667, 0.4636], ["Si", 0.5, 0.1667, 0.4636], ["Si", 0.6667, 0.5, 0.4636], ["Si", 0.8333, 0.8333, 0.4636], ["Si", 0.6667, 1.0, 0.4636], ["Si", 0.8333, 0.3333, 0.4636], ["Si", 0.0, 0.6667, 0.4636], ["Si", 0.0, 0.1667, 0.4636], ["C", 0.1667, 0.6667, 0.4505], ["C", 0.3333, 0.0, 0.4505], ["C", 0.1667, 0.1667, 0.4505], ["C", 0.3333, 0.5, 0.4505], ["C", 0.5, 0.8333, 0.4505], ["C", 0.5, 0.3333, 0.4505], ["C", 0.6667, 0.6667, 0.4505], ["C", 0.8333, 0.0, 0.4505], ["C", 0.6667, 0.1667, 0.4505], ["C", 0.8333, 0.5, 0.4505], ["C", 0.0, 0.8333, 0.4505], ["C", 0.0, 0.3333, 0.4505], ["Si", 0.1667, 0.6667, 0.4114], ["Si", 0.3333, 0.0, 0.4114], ["Si", 0.1667, 0.1667, 0.4114], ["Si", 0.3333, 0.5, 0.4114], ["Si", 0.5, 0.8333, 0.4114], ["Si", 0.5, 0.3333, 0.4114], ["Si", 0.6667, 0.6667, 0.4114], ["Si", 0.8333, 0.0, 0.4114], ["Si", 0.6667, 0.1667, 0.4114], ["Si", 0.8333, 0.5, 0.4114], ["Si", 0.0, 0.8333, 0.4114], ["Si", 0.0, 0.3333, 0.4114], ["C", 1.0, 0.5, 0.3985], ["C", 0.1667, 0.8333, 0.3985], ["C", 0.0, 0.0, 0.3985], ["C", 0.1667, 0.3333, 0.3985], ["C", 0.3333, 0.6667, 0.3985], ["C", 0.3333, 0.1667, 0.3985], ["C", 0.5, 0.5, 0.3985], ["C", 0.6667, 0.8333, 0.3985], ["C", 0.5, 1.0, 0.3985], ["C", 0.6667, 0.3333, 0.3985], ["C", 0.8333, 0.6667, 0.3985], ["C", 0.8333, 0.1667, 0.3985], ["Si", 1.0, 0.5, 0.3592], ["Si", 0.1667, 0.8333, 0.3592], ["Si", 0.0, 0.0, 0.3592], ["Si", 0.1667, 0.3333, 0.3592], ["Si", 0.3333, 0.6667, 0.3592], ["Si", 0.3333, 0.1667, 0.3592], ["Si", 0.5, 0.5, 0.3592], ["Si", 0.6667, 0.8333, 0.3592], ["Si", 0.5, 1.0, 0.3592], ["Si", 0.6667, 0.3333, 0.3592], ["Si", 0.8333, 0.6667, 0.3592], ["Si", 0.8333, 0.1667, 0.3592], ["C", 0.1667, 0.6667, 0.3462], ["C", 0.3333, 0.0, 0.3462], ["C", 0.1667, 0.1667, 0.3462], ["C", 0.3333, 0.5, 0.3462], ["C", 0.5, 0.8333, 0.3462], ["C", 0.5, 0.3333, 0.3462], ["C", 0.6667, 0.6667, 0.3462], ["C", 0.8333, 0.0, 0.3462], ["C", 0.6667, 0.1667, 0.3462], ["C", 0.8333, 0.5, 0.3462], ["C", 0.0, 0.8333, 0.3462], ["C", 0.0, 0.3333, 0.3462], ["H", 0.1667, 0.6667, 0.324], ["H", 0.3333, 0.0, 0.324], ["H", 0.1667, 0.1667, 0.324], ["H", 0.3333, 0.5, 0.324], ["H", 0.5, 0.8333, 0.324], ["H", 0.5, 0.3333, 0.324], ["H", 0.6667, 0.6667, 0.324], ["H", 0.8333, 0.0, 0.324], ["H", 0.6667, 0.1667, 0.324], ["H", 0.8333, 0.5, 0.324], ["H", 0.0, 0.8333, 0.324], ["H", 0.0, 0.3333, 0.324], ["Si", 0.0088, 0.5069, 0.9999], ["Si", 0.1664, 0.8334, 0.0011], ["Si", 0.9899, 1.0, 0.998], ["Si", 0.1724, 0.338, 0.9994], ["Si", 0.3385, 0.6758, 0.0012], ["Si", 0.3276, 0.1609, 0.9973], ["Si", 0.4912, 0.4981, 0.9984], ["Si", 0.67, 0.8427, 0.0006], ["Si", 0.5019, 0.0059, 0.0], ["Si", 0.6696, 0.3411, 0.997], ["Si", 0.8332, 0.6689, 0.0074], ["Si", 0.8406, 0.1788, 0.9994], ["C", 0.17, 0.6707, 0.0142], ["C", 0.3331, 0.0013, 0.0132], ["C", 0.1634, 0.1643, 0.0117], ["C", 0.3346, 0.5052, 0.0137], ["C", 0.5049, 0.8403, 0.0138], ["C", 0.4983, 0.3335, 0.0104], ["C", 0.6638, 0.6674, 0.0113], ["C", 0.8331, 0.0067, 0.0136], ["C", 0.6701, 0.1752, 0.0119], ["C", 0.8361, 0.5027, 0.0126], ["C", 0.9988, 0.8372, 0.0131], ["C", 0.0062, 0.3397, 0.0131], ["Si", 0.1677, 0.667, 0.0526], ["Si", 0.3337, 0.0007, 0.052], ["Si", 0.1658, 0.1661, 0.0513], ["Si", 0.333, 0.5003, 0.0523], ["Si", 0.5011, 0.8352, 0.0525], ["Si", 0.499, 0.3323, 0.0509], ["Si", 0.665, 0.6664, 0.0525], ["Si", 0.8337, 0.0022, 0.0522], ["Si", 0.6671, 0.1684, 0.0515], ["Si", 0.8335, 0.4991, 0.0526], ["Si", 0.0006, 0.8351, 0.0529], ["Si", 0.0016, 0.3342, 0.052], ["C", 0.1667, 0.5, 0.0651], ["C", 0.3333, 0.8333, 0.0651], ["C", 0.1667, 1.0, 0.0651], ["C", 0.3333, 0.3333, 0.0651], ["C", 0.5, 0.6667, 0.0651], ["C", 0.5, 0.1667, 0.0651], ["C", 0.6667, 0.5, 0.0651], ["C", 0.8333, 0.8333, 0.0651], ["C", 0.6667, 1.0, 0.0651], ["C", 0.8333, 0.3333, 0.0651], ["C", 0.0, 0.6667, 0.0651], ["C", 0.0, 0.1667, 0.0651], ["Si", 0.1667, 0.5, 0.1044], ["Si", 0.3333, 0.8333, 0.1044], ["Si", 0.1667, 1.0, 0.1044], ["Si", 0.3333, 0.3333, 0.1044], ["Si", 0.5, 0.6667, 0.1044], ["Si", 0.5, 0.1667, 0.1044], ["Si", 0.6667, 0.5, 0.1044], ["Si", 0.8333, 0.8333, 0.1044], ["Si", 0.6667, 1.0, 0.1044], ["Si", 0.8333, 0.3333, 0.1044], ["Si", 0.0, 0.6667, 0.1044], ["Si", 0.0, 0.1667, 0.1044], ["C", 0.1667, 0.6667, 0.1174], ["C", 0.3333, 0.0, 0.1174], ["C", 0.1667, 0.1667, 0.1174], ["C", 0.3333, 0.5, 0.1174], ["C", 0.5, 0.8333, 0.1174], ["C", 0.5, 0.3333, 0.1174], ["C", 0.6667, 0.6667, 0.1174], ["C", 0.8333, 0.0, 0.1174], ["C", 0.6667, 0.1667, 0.1174], ["C", 0.8333, 0.5, 0.1174], ["C", 0.0, 0.8333, 0.1174], ["C", 0.0, 0.3333, 0.1174], ["Si", 0.1667, 0.6667, 0.1566], ["Si", 0.3333, 0.0, 0.1566], ["Si", 0.1667, 0.1667, 0.1566], ["Si", 0.3333, 0.5, 0.1566], ["Si", 0.5, 0.8333, 0.1566], ["Si", 0.5, 0.3333, 0.1566], ["Si", 0.6667, 0.6667, 0.1566], ["Si", 0.8333, 0.0, 0.1566], ["Si", 0.6667, 0.1667, 0.1566], ["Si", 0.8333, 0.5, 0.1566], ["Si", 0.0, 0.8333, 0.1566], ["Si", 0.0, 0.3333, 0.1566], ["C", 1.0, 0.5, 0.1695], ["C", 0.1667, 0.8333, 0.1695], ["C", 0.0, 0.0, 0.1695], ["C", 0.1667, 0.3333, 0.1695], ["C", 0.3333, 0.6667, 0.1695], ["C", 0.3333, 0.1667, 0.1695], ["C", 0.5, 0.5, 0.1695], ["C", 0.6667, 0.8333, 0.1695], ["C", 0.5, 1.0, 0.1695], ["C", 0.6667, 0.3333, 0.1695], ["C", 0.8333, 0.6667, 0.1695], ["C", 0.8333, 0.1667, 0.1695], ["Si", 1.0, 0.5, 0.2087], ["Si", 0.1667, 0.8333, 0.2087], ["Si", 0.0, 0.0, 0.2087], ["Si", 0.1667, 0.3333, 0.2087], ["Si", 0.3333, 0.6667, 0.2087], ["Si", 0.3333, 0.1667, 0.2087], ["Si", 0.5, 0.5, 0.2087], ["Si", 0.6667, 0.8333, 0.2087], ["Si", 0.5, 1.0, 0.2087], ["Si", 0.6667, 0.3333, 0.2087], ["Si", 0.8333, 0.6667, 0.2087], ["Si", 0.8333, 0.1667, 0.2087], ["C", 0.1667, 0.6667, 0.2218], ["C", 0.3333, 0.0, 0.2218], ["C", 0.1667, 0.1667, 0.2218], ["C", 0.3333, 0.5, 0.2218], ["C", 0.5, 0.8333, 0.2218], ["C", 0.5, 0.3333, 0.2218], ["C", 0.6667, 0.6667, 0.2218], ["C", 0.8333, 0.0, 0.2218], ["C", 0.6667, 0.1667, 0.2218], ["C", 0.8333, 0.5, 0.2218], ["C", 0.0, 0.8333, 0.2218], ["C", 0.0, 0.3333, 0.2218], ["H", 0.1667, 0.6667, 0.244], ["H", 0.3333, 0.0, 0.244], ["H", 0.1667, 0.1667, 0.244], ["H", 0.3333, 0.5, 0.244], ["H", 0.5, 0.8333, 0.244], ["H", 0.5, 0.3333, 0.244], ["H", 0.6667, 0.6667, 0.244], ["H", 0.8333, 0.0, 0.244], ["H", 0.6667, 0.1667, 0.244], ["H", 0.8333, 0.5, 0.244], ["H", 0.0, 0.8333, 0.244], ["H", 0.0, 0.3333, 0.244], ["O", 0.8531, 0.2009, 0.9659], ["B", 0.7232, 0.7957, 0.7445], ["O", 0.2296, 0.2008, 0.7778], ["B", 0.251, 0.1936, 0.7487], ["N", 0.1253, 0.8042, 0.6023], ["B", 0.2397, 0.9589, 0.8958], ["O", 0.961, 0.8243, 0.7953], ["Mg", 0.8394, 0.6563, 0.7733], ["O", 0.8388, 0.201, 0.8486], ["Mg", 0.0463, 0.6778, 0.9406], ["O", 0.9056, 0.1839, 0.7816], ["B", 0.7576, 0.0886, 0.7805], ["Mg", 0.5767, 0.6897, 0.6871], ["O", 0.6389, 0.3422, 0.6034], ["B", 0.8932, 0.8033, 0.6649], ["Mg", 0.3199, 0.9624, 0.946], ["B", 0.6963, 0.147, 0.8556], ["O", 0.0803, 0.8691, 0.84], ["N", 0.7817, 0.9823, 0.9235], ["B", 0.8372, 0.165, 0.684], ["O", 0.6405, 0.2397, 0.847], ["O", 0.3064, 0.1344, 0.9637], ["Mg", 0.6465, 0.9835, 0.6222], ["O", 0.8492, 0.6834, 0.6019], ["B", 0.399, 0.4562, 0.6495], ["Mg", 0.2686, 0.9807, 0.7245], ["O", 0.4814, 0.5987, 0.6511], ["B", 0.0028, 0.545, 0.7937], ["B", 0.4331, 0.3674, 0.7106], ["O", 0.8292, 0.5144, 0.9236], ["O", 0.6104, 0.0352, 0.872], ["O", 0.7055, 0.1239, 0.6955], ["B", 0.4036, 0.8155, 0.6682], ["O", 0.0937, 0.0936, 0.6482], ["O", 0.9653, 0.8334, 0.6894], ["Mg", 0.0232, 0.0138, 0.7734], ["O", 0.6859, 0.8564, 0.9665], ["O", 0.8045, 0.1657, 0.6042], ["O", 0.8705, 0.4757, 0.7799], ["N", 0.1941, 0.3496, 0.9641], ["B", 0.3294, 0.4637, 0.9521], ["N", 0.2752, 0.708, 0.8613], ["B", 0.2966, 0.7391, 0.7159], ["N", 0.7846, 0.436, 0.7076], ["O", 0.6708, 0.343, 0.6625], ["O", 0.0169, 0.518, 0.9667], ["O", 0.488, 0.9886, 0.6021], ["Mg", 0.2037, 0.0836, 0.8473], ["B", 0.7195, 0.374, 0.9342], ["B", 0.8585, 0.5561, 0.7226], ["Mg", 0.828, 0.3412, 0.6288], ["Mg", 0.9672, 0.981, 0.7143], ["Mg", 0.0675, 0.2361, 0.6673], ["O", 0.9091, 0.538, 0.8747], ["B", 0.3843, 0.6903, 0.9407], ["O", 0.75, 0.7505, 0.662], ["Mg", 0.6753, 0.1206, 0.945], ["O", 0.6701, 0.67, 0.7597], ["B", 0.9091, 0.0985, 0.9172], ["O", 0.5073, 0.1498, 0.7789], ["O", 0.6911, 0.1155, 0.7563], ["N", 0.4001, 0.449, 0.7913], ["Mg", 0.1812, 0.4952, 0.6212], ["O", 0.5212, 0.4881, 0.5996], ["O", 0.0687, 0.4522, 0.7386], ["O", 0.2966, 0.6678, 0.7397], ["O", 0.3741, 0.2159, 0.6002], ["Mg", 0.2494, 0.6538, 0.9006], ["Mg", 0.0877, 0.6984, 0.8519], ["O", 0.2681, 0.7667, 0.6573], ["O", 0.5009, 0.0148, 0.9665], ["O", 0.0337, 0.2079, 0.9151], ["B", 0.5269, 0.3272, 0.6657], ["O", 0.3242, 0.6665, 0.6019], ["N", 0.957, 0.9884, 0.9627], ["O", 0.3479, 0.2345, 0.8209], ["B", 0.1572, 0.571, 0.7524], ["O", 0.2032, 0.7871, 0.7108], ["Mg", 0.1486, 0.1549, 0.9466], ["N", 0.4662, 0.3603, 0.642], ["Mg", 0.6535, 0.6716, 0.6252], ["O", 0.3577, 0.7082, 0.9682], ["B", 0.0113, 0.8967, 0.8194], ["O", 0.9141, 0.5418, 0.6627], ["B", 0.5507, 0.1055, 0.7577], ["B", 0.035, 0.9799, 0.6308], ["B", 0.8148, 0.9396, 0.9521], ["B", 0.9206, 0.5146, 0.9018], ["Mg", 0.6026, 0.9579, 0.7189], ["B", 0.9898, 0.7642, 0.6141], ["Mg", 0.3125, 0.8313, 0.619], ["O", 0.0187, 0.0333, 0.8216], ["Mg", 0.4648, 0.5339, 0.7509], ["Mg", 0.0829, 0.7395, 0.6747], ["N", 0.3293, 0.55, 0.9293], ["O", 0.9216, 0.6675, 0.737], ["Mg", 0.8596, 0.3992, 0.8453], ["O", 0.4642, 0.4994, 0.965], ["N", 0.991, 0.8345, 0.6404], ["N", 0.1813, 0.8412, 0.9118], ["N", 0.3099, 0.0849, 0.8815], ["B", 0.3268, 0.2969, 0.7975], ["O", 0.4318, 0.8079, 0.9228], ["O", 0.1698, 0.334, 0.6005], ["Mg", 0.51, 0.2017, 0.816], ["O", 0.9981, 0.4779, 0.6043], ["Mg", 0.5961, 0.8975, 0.899], ["O", 0.4802, 0.0544, 0.7323], ["O", 0.3706, 0.3174, 0.7379], ["O", 0.8538, 0.9154, 0.7494], ["O", 0.1334, 0.6076, 0.7788], ["O", 0.0025, 0.5502, 0.8217], ["Mg", 0.8931, 0.3283, 0.757], ["B", 0.5093, 0.3533, 0.6116], ["N", 0.4589, 0.2809, 0.692], ["N", 0.4313, 0.6439, 0.8282], ["Mg", 0.5249, 0.1714, 0.8861], ["Mg", 0.8751, 0.0939, 0.8204], ["O", 0.69, 0.3703, 0.9635], ["O", 0.4763, 0.5105, 0.709], ["O", 0.1548, 0.8252, 0.9681], ["O", 0.89, 0.2506, 0.6604], ["Mg", 0.0445, 0.3831, 0.9426], ["O", 0.6871, 0.9967, 0.8005], ["O", 0.6675, 0.8313, 0.6027], ["O", 0.0433, 0.5173, 0.912], ["O", 0.529, 0.8906, 0.655], ["Mg", 0.6077, 0.2293, 0.7041], ["B", 0.4188, 0.548, 0.8104], ["Mg", 0.2378, 0.234, 0.6238], ["N", 0.1527, 0.0647, 0.7362], ["B", 0.3512, 0.6776, 0.8446], ["O", 0.4146, 0.7828, 0.6972], ["O", 0.644, 0.8034, 0.7225], ["N", 0.6598, 0.251, 0.9176], ["B", 0.7995, 0.4506, 0.6776], ["O", 0.9289, 0.1227, 0.6959], ["O", 0.0238, 0.0114, 0.6029], ["O", 0.2491, 0.3927, 0.6516]]}, "structure_after_r2scan": {"lattice_angstrom": [[9.228, 5.328, 0.0], [-9.228, 5.328, 0.0], [0.0, 0.0, 48.247]], "sites_fractional": [["Si", 0.0002, 0.4949, 0.5701], ["Si", 0.1579, 0.8242, 0.5679], ["Si", 0.0029, 0.9987, 0.569], ["Si", 0.1646, 0.3335, 0.5676], ["Si", 0.3333, 0.6651, 0.5675], ["Si", 0.3382, 0.1702, 0.5666], ["Si", 0.5004, 0.496, 0.5663], ["Si", 0.6654, 0.8314, 0.5689], ["Si", 0.4957, 0.9976, 0.5679], ["Si", 0.6613, 0.3315, 0.5682], ["Si", 0.8344, 0.6654, 0.5669], ["Si", 0.8275, 0.1648, 0.5703], ["C", 0.1645, 0.6616, 0.5548], ["C", 0.3283, 0.9969, 0.5556], ["C", 0.1671, 0.1658, 0.5556], ["C", 0.3342, 0.4986, 0.5548], ["C", 0.5006, 0.8327, 0.5549], ["C", 0.501, 0.3328, 0.553], ["C", 0.6667, 0.6656, 0.5554], ["C", 0.8344, 0.9999, 0.5571], ["C", 0.6635, 0.166, 0.5556], ["C", 0.833, 0.4969, 0.5563], ["C", 0.9973, 0.8328, 0.5543], ["C", 0.9957, 0.329, 0.5555], ["Si", 0.1659, 0.6652, 0.516], ["Si", 0.3322, 0.9991, 0.5161], ["Si", 0.1663, 0.1661, 0.516], ["Si", 0.3334, 0.4999, 0.5157], ["Si", 0.5002, 0.8332, 0.516], ["Si", 0.5004, 0.3331, 0.5149], ["Si", 0.6667, 0.6669, 0.5158], ["Si", 0.8338, 0.0004, 0.5167], ["Si", 0.6663, 0.1668, 0.5162], ["Si", 0.8336, 0.499, 0.5163], ["Si", 0.9996, 0.8337, 0.5156], ["Si", 0.9987, 0.3324, 0.5164], ["C", 0.1667, 0.5, 0.5029], ["C", 0.3333, 0.8333, 0.5029], ["C", 0.1667, 1.0, 0.5029], ["C", 0.3333, 0.3333, 0.5029], ["C", 0.5, 0.6667, 0.5029], ["C", 0.5, 0.1667, 0.5029], ["C", 0.6667, 0.5, 0.5029], ["C", 0.8333, 0.8333, 0.5029], ["C", 0.6667, 1.0, 0.5029], ["C", 0.8333, 0.3333, 0.5029], ["C", 0.0, 0.6667, 0.5029], ["C", 0.0, 0.1667, 0.5029], ["Si", 0.1667, 0.5, 0.4636], ["Si", 0.3333, 0.8333, 0.4636], ["Si", 0.1667, 1.0, 0.4636], ["Si", 0.3333, 0.3333, 0.4636], ["Si", 0.5, 0.6667, 0.4636], ["Si", 0.5, 0.1667, 0.4636], ["Si", 0.6667, 0.5, 0.4636], ["Si", 0.8333, 0.8333, 0.4636], ["Si", 0.6667, 1.0, 0.4636], ["Si", 0.8333, 0.3333, 0.4636], ["Si", 0.0, 0.6667, 0.4636], ["Si", 0.0, 0.1667, 0.4636], ["C", 0.1667, 0.6667, 0.4505], ["C", 0.3333, 0.0, 0.4505], ["C", 0.1667, 0.1667, 0.4505], ["C", 0.3333, 0.5, 0.4505], ["C", 0.5, 0.8333, 0.4505], ["C", 0.5, 0.3333, 0.4505], ["C", 0.6667, 0.6667, 0.4505], ["C", 0.8333, 0.0, 0.4505], ["C", 0.6667, 0.1667, 0.4505], ["C", 0.8333, 0.5, 0.4505], ["C", 0.0, 0.8333, 0.4505], ["C", 0.0, 0.3333, 0.4505], ["Si", 0.1667, 0.6667, 0.4114], ["Si", 0.3333, 0.0, 0.4114], ["Si", 0.1667, 0.1667, 0.4114], ["Si", 0.3333, 0.5, 0.4114], ["Si", 0.5, 0.8333, 0.4114], ["Si", 0.5, 0.3333, 0.4114], ["Si", 0.6667, 0.6667, 0.4114], ["Si", 0.8333, 0.0, 0.4114], ["Si", 0.6667, 0.1667, 0.4114], ["Si", 0.8333, 0.5, 0.4114], ["Si", 0.0, 0.8333, 0.4114], ["Si", 0.0, 0.3333, 0.4114], ["C", 1.0, 0.5, 0.3985], ["C", 0.1667, 0.8333, 0.3985], ["C", 0.0, 0.0, 0.3985], ["C", 0.1667, 0.3333, 0.3985], ["C", 0.3333, 0.6667, 0.3985], ["C", 0.3333, 0.1667, 0.3985], ["C", 0.5, 0.5, 0.3985], ["C", 0.6667, 0.8333, 0.3985], ["C", 0.5, 1.0, 0.3985], ["C", 0.6667, 0.3333, 0.3985], ["C", 0.8333, 0.6667, 0.3985], ["C", 0.8333, 0.1667, 0.3985], ["Si", 1.0, 0.5, 0.3592], ["Si", 0.1667, 0.8333, 0.3592], ["Si", 0.0, 0.0, 0.3592], ["Si", 0.1667, 0.3333, 0.3592], ["Si", 0.3333, 0.6667, 0.3592], ["Si", 0.3333, 0.1667, 0.3592], ["Si", 0.5, 0.5, 0.3592], ["Si", 0.6667, 0.8333, 0.3592], ["Si", 0.5, 1.0, 0.3592], ["Si", 0.6667, 0.3333, 0.3592], ["Si", 0.8333, 0.6667, 0.3592], ["Si", 0.8333, 0.1667, 0.3592], ["C", 0.1667, 0.6667, 0.3462], ["C", 0.3333, 0.0, 0.3462], ["C", 0.1667, 0.1667, 0.3462], ["C", 0.3333, 0.5, 0.3462], ["C", 0.5, 0.8333, 0.3462], ["C", 0.5, 0.3333, 0.3462], ["C", 0.6667, 0.6667, 0.3462], ["C", 0.8333, 0.0, 0.3462], ["C", 0.6667, 0.1667, 0.3462], ["C", 0.8333, 0.5, 0.3462], ["C", 0.0, 0.8333, 0.3462], ["C", 0.0, 0.3333, 0.3462], ["H", 0.1667, 0.6667, 0.324], ["H", 0.3333, 0.0, 0.324], ["H", 0.1667, 0.1667, 0.324], ["H", 0.3333, 0.5, 0.324], ["H", 0.5, 0.8333, 0.324], ["H", 0.5, 0.3333, 0.324], ["H", 0.6667, 0.6667, 0.324], ["H", 0.8333, 0.0, 0.324], ["H", 0.6667, 0.1667, 0.324], ["H", 0.8333, 0.5, 0.324], ["H", 0.0, 0.8333, 0.324], ["H", 0.0, 0.3333, 0.324], ["Si", 0.0063, 0.5037, 0.0004], ["Si", 0.1636, 0.83, 0.0008], ["Si", 0.9925, 0.9981, 0.9988], ["Si", 0.1732, 0.3374, 0.9979], ["Si", 0.3381, 0.6754, 0.0008], ["Si", 0.3293, 0.1582, 0.9973], ["Si", 0.4914, 0.4958, 0.9986], ["Si", 0.6716, 0.8409, 0.0006], ["Si", 0.5005, 0.0037, 0.0009], ["Si", 0.6681, 0.3353, 0.9965], ["Si", 0.8332, 0.6669, 0.0072], ["Si", 0.8354, 0.1704, 0.9995], ["C", 0.169, 0.6684, 0.014], ["C", 0.3307, 0.9978, 0.0134], ["C", 0.1657, 0.1654, 0.0112], ["C", 0.3337, 0.504, 0.0131], ["C", 0.5053, 0.838, 0.0137], ["C", 0.4988, 0.3313, 0.0102], ["C", 0.6635, 0.6654, 0.0114], ["C", 0.8338, 0.0039, 0.014], ["C", 0.6693, 0.1722, 0.0124], ["C", 0.8338, 0.4996, 0.0125], ["C", 0.9986, 0.8349, 0.0137], ["C", 0.004, 0.3351, 0.0123], ["Si", 0.1677, 0.6668, 0.0525], ["Si", 0.3329, 0.9998, 0.052], ["Si", 0.1662, 0.1666, 0.051], ["Si", 0.3325, 0.4999, 0.0519], ["Si", 0.5013, 0.8347, 0.0523], ["Si", 0.4991, 0.3317, 0.0508], ["Si", 0.6651, 0.6661, 0.0525], ["Si", 0.8335, 0.0016, 0.0523], ["Si", 0.667, 0.168, 0.0516], ["Si", 0.8331, 0.4989, 0.0526], ["Si", 0.0005, 0.8344, 0.053], ["Si", 0.0015, 0.3333, 0.0516], ["C", 0.1667, 0.5, 0.0651], ["C", 0.3333, 0.8333, 0.0651], ["C", 0.1667, 1.0, 0.0651], ["C", 0.3333, 0.3333, 0.0651], ["C", 0.5, 0.6667, 0.0651], ["C", 0.5, 0.1667, 0.0651], ["C", 0.6667, 0.5, 0.0651], ["C", 0.8333, 0.8333, 0.0651], ["C", 0.6667, 1.0, 0.0651], ["C", 0.8333, 0.3333, 0.0651], ["C", 0.0, 0.6667, 0.0651], ["C", 0.0, 0.1667, 0.0651], ["Si", 0.1667, 0.5, 0.1044], ["Si", 0.3333, 0.8333, 0.1044], ["Si", 0.1667, 1.0, 0.1044], ["Si", 0.3333, 0.3333, 0.1044], ["Si", 0.5, 0.6667, 0.1044], ["Si", 0.5, 0.1667, 0.1044], ["Si", 0.6667, 0.5, 0.1044], ["Si", 0.8333, 0.8333, 0.1044], ["Si", 0.6667, 1.0, 0.1044], ["Si", 0.8333, 0.3333, 0.1044], ["Si", 0.0, 0.6667, 0.1044], ["Si", 0.0, 0.1667, 0.1044], ["C", 0.1667, 0.6667, 0.1174], ["C", 0.3333, 0.0, 0.1174], ["C", 0.1667, 0.1667, 0.1174], ["C", 0.3333, 0.5, 0.1174], ["C", 0.5, 0.8333, 0.1174], ["C", 0.5, 0.3333, 0.1174], ["C", 0.6667, 0.6667, 0.1174], ["C", 0.8333, 0.0, 0.1174], ["C", 0.6667, 0.1667, 0.1174], ["C", 0.8333, 0.5, 0.1174], ["C", 0.0, 0.8333, 0.1174], ["C", 0.0, 0.3333, 0.1174], ["Si", 0.1667, 0.6667, 0.1566], ["Si", 0.3333, 0.0, 0.1566], ["Si", 0.1667, 0.1667, 0.1566], ["Si", 0.3333, 0.5, 0.1566], ["Si", 0.5, 0.8333, 0.1566], ["Si", 0.5, 0.3333, 0.1566], ["Si", 0.6667, 0.6667, 0.1566], ["Si", 0.8333, 0.0, 0.1566], ["Si", 0.6667, 0.1667, 0.1566], ["Si", 0.8333, 0.5, 0.1566], ["Si", 0.0, 0.8333, 0.1566], ["Si", 0.0, 0.3333, 0.1566], ["C", 1.0, 0.5, 0.1695], ["C", 0.1667, 0.8333, 0.1695], ["C", 0.0, 0.0, 0.1695], ["C", 0.1667, 0.3333, 0.1695], ["C", 0.3333, 0.6667, 0.1695], ["C", 0.3333, 0.1667, 0.1695], ["C", 0.5, 0.5, 0.1695], ["C", 0.6667, 0.8333, 0.1695], ["C", 0.5, 1.0, 0.1695], ["C", 0.6667, 0.3333, 0.1695], ["C", 0.8333, 0.6667, 0.1695], ["C", 0.8333, 0.1667, 0.1695], ["Si", 1.0, 0.5, 0.2087], ["Si", 0.1667, 0.8333, 0.2087], ["Si", 0.0, 0.0, 0.2087], ["Si", 0.1667, 0.3333, 0.2087], ["Si", 0.3333, 0.6667, 0.2087], ["Si", 0.3333, 0.1667, 0.2087], ["Si", 0.5, 0.5, 0.2087], ["Si", 0.6667, 0.8333, 0.2087], ["Si", 0.5, 1.0, 0.2087], ["Si", 0.6667, 0.3333, 0.2087], ["Si", 0.8333, 0.6667, 0.2087], ["Si", 0.8333, 0.1667, 0.2087], ["C", 0.1667, 0.6667, 0.2218], ["C", 0.3333, 0.0, 0.2218], ["C", 0.1667, 0.1667, 0.2218], ["C", 0.3333, 0.5, 0.2218], ["C", 0.5, 0.8333, 0.2218], ["C", 0.5, 0.3333, 0.2218], ["C", 0.6667, 0.6667, 0.2218], ["C", 0.8333, 0.0, 0.2218], ["C", 0.6667, 0.1667, 0.2218], ["C", 0.8333, 0.5, 0.2218], ["C", 0.0, 0.8333, 0.2218], ["C", 0.0, 0.3333, 0.2218], ["H", 0.1667, 0.6667, 0.244], ["H", 0.3333, 0.0, 0.244], ["H", 0.1667, 0.1667, 0.244], ["H", 0.3333, 0.5, 0.244], ["H", 0.5, 0.8333, 0.244], ["H", 0.5, 0.3333, 0.244], ["H", 0.6667, 0.6667, 0.244], ["H", 0.8333, 0.0, 0.244], ["H", 0.6667, 0.1667, 0.244], ["H", 0.8333, 0.5, 0.244], ["H", 0.0, 0.8333, 0.244], ["H", 0.0, 0.3333, 0.244], ["O", 0.839, 0.1763, 0.9656], ["B", 0.7235, 0.7438, 0.7435], ["O", 0.2378, 0.1476, 0.7783], ["B", 0.2588, 0.1474, 0.7491], ["N", 0.1285, 0.8018, 0.6028], ["B", 0.2516, 0.8938, 0.8951], ["O", 0.9727, 0.7866, 0.7925], ["Mg", 0.862, 0.6122, 0.771], ["O", 0.8511, 0.1515, 0.8478], ["Mg", 0.0371, 0.658, 0.9411], ["O", 0.9145, 0.1184, 0.7789], ["B", 0.7627, 0.0315, 0.7791], ["Mg", 0.5731, 0.6384, 0.6886], ["O", 0.6362, 0.3344, 0.6031], ["B", 0.8832, 0.7782, 0.6645], ["Mg", 0.32, 0.9478, 0.9466], ["B", 0.709, 0.0938, 0.8556], ["O", 0.0942, 0.814, 0.8367], ["N", 0.8023, 0.9406, 0.9215], ["B", 0.8353, 0.1256, 0.6835], ["O", 0.6487, 0.1831, 0.8474], ["O", 0.3098, 0.1288, 0.9638], ["Mg", 0.6378, 0.9772, 0.6218], ["O", 0.8492, 0.6784, 0.6016], ["B", 0.3954, 0.4318, 0.6506], ["Mg", 0.2967, 0.998, 0.7134], ["O", 0.4756, 0.5762, 0.6523], ["B", 0.004, 0.4857, 0.7921], ["B", 0.4362, 0.3096, 0.7107], ["O", 0.8318, 0.4816, 0.9222], ["O", 0.6276, 0.9819, 0.8722], ["O", 0.6941, 0.0611, 0.6919], ["B", 0.3754, 0.762, 0.6648], ["O", 0.0931, 0.0767, 0.6501], ["O", 0.9463, 0.7869, 0.6893], ["Mg", 0.023, 0.9729, 0.7709], ["O", 0.6936, 0.8574, 0.9665], ["O", 0.8017, 0.1596, 0.6041], ["O", 0.8731, 0.415, 0.7779], ["N", 0.194, 0.3528, 0.9615], ["B", 0.3362, 0.4711, 0.951], ["N", 0.275, 0.6411, 0.8615], ["B", 0.2863, 0.7243, 0.7112], ["N", 0.7773, 0.3895, 0.7057], ["O", 0.6572, 0.2935, 0.6616], ["O", 0.0099, 0.508, 0.9672], ["O", 0.4855, 0.9882, 0.6014], ["Mg", 0.2065, 0.0247, 0.8488], ["B", 0.7187, 0.3419, 0.9345], ["B", 0.8666, 0.5049, 0.7208], ["Mg", 0.8313, 0.3326, 0.6275], ["Mg", 0.9694, 0.9466, 0.7129], ["Mg", 0.0748, 0.2225, 0.6708], ["O", 0.9159, 0.4933, 0.8738], ["B", 0.4087, 0.7102, 0.9412], ["O", 0.7424, 0.7372, 0.6614], ["Mg", 0.6556, 0.0539, 0.9431], ["O", 0.6888, 0.6174, 0.7576], ["B", 0.9376, 0.03, 0.9122], ["O", 0.5171, 0.0992, 0.7793], ["O", 0.696, 0.0614, 0.7554], ["N", 0.4187, 0.3908, 0.793], ["Mg", 0.1864, 0.5061, 0.6237], ["O", 0.5187, 0.4809, 0.6006], ["O", 0.0739, 0.4099, 0.7358], ["O", 0.2686, 0.6539, 0.7356], ["O", 0.3687, 0.2118, 0.6006], ["Mg", 0.2308, 0.6048, 0.9017], ["Mg", 0.0945, 0.6414, 0.8494], ["O", 0.2351, 0.6791, 0.6542], ["O", 0.4973, 0.0125, 0.9679], ["O", 0.0691, 0.1169, 0.9075], ["B", 0.5149, 0.283, 0.6646], ["O", 0.3284, 0.6641, 0.6011], ["N", 0.9665, 0.9833, 0.9637], ["O", 0.3519, 0.1695, 0.8215], ["B", 0.1512, 0.5356, 0.7489], ["O", 0.2156, 0.7934, 0.7028], ["Mg", 0.1567, 0.1497, 0.9466], ["N", 0.4706, 0.3444, 0.6433], ["Mg", 0.644, 0.6628, 0.6248], ["O", 0.353, 0.709, 0.9678], ["B", 0.0241, 0.85, 0.8176], ["O", 0.8949, 0.5031, 0.6603], ["B", 0.5579, 0.0615, 0.7569], ["B", 0.0351, 0.9664, 0.6321], ["B", 0.8268, 0.926, 0.952], ["B", 0.9186, 0.4655, 0.9013], ["Mg", 0.5944, 0.9075, 0.7183], ["B", 0.9898, 0.7553, 0.6137], ["Mg", 0.3183, 0.8242, 0.6195], ["O", 0.0249, 0.9805, 0.8232], ["Mg", 0.4891, 0.4694, 0.7526], ["Mg", 0.0675, 0.7026, 0.6715], ["N", 0.3613, 0.5724, 0.9288], ["O", 0.9458, 0.6142, 0.7349], ["Mg", 0.8639, 0.3466, 0.8456], ["O", 0.4636, 0.4952, 0.9653], ["N", 0.9877, 0.8186, 0.6407], ["N", 0.1879, 0.7798, 0.9121], ["N", 0.3249, 0.0158, 0.8802], ["B", 0.3373, 0.2367, 0.7984], ["O", 0.4847, 0.841, 0.9272], ["O", 0.1684, 0.3407, 0.6011], ["Mg", 0.5087, 0.1272, 0.8174], ["O", 0.9979, 0.4771, 0.6042], ["Mg", 0.6101, 0.8414, 0.8992], ["O", 0.491, 0.0234, 0.731], ["O", 0.3927, 0.262, 0.7391], ["O", 0.8522, 0.8666, 0.7468], ["O", 0.1332, 0.5554, 0.7772], ["O", 0.0028, 0.4902, 0.8202], ["Mg", 0.9074, 0.2707, 0.7553], ["B", 0.5071, 0.3435, 0.612], ["N", 0.4416, 0.2142, 0.6907], ["N", 0.4439, 0.5708, 0.8333], ["Mg", 0.5403, 0.1182, 0.8868], ["Mg", 0.8829, 0.0412, 0.82], ["O", 0.6874, 0.3579, 0.9629], ["O", 0.4833, 0.4533, 0.7092], ["O", 0.1454, 0.8184, 0.9676], ["O", 0.8908, 0.2226, 0.6617], ["Mg", 0.0055, 0.3481, 0.9471], ["O", 0.6943, 0.9478, 0.8002], ["O", 0.6638, 0.8268, 0.603], ["O", 0.0297, 0.4485, 0.9116], ["O", 0.4792, 0.8672, 0.6497], ["Mg", 0.6113, 0.1801, 0.7008], ["B", 0.4333, 0.4821, 0.8137], ["Mg", 0.2129, 0.2155, 0.6214], ["N", 0.155, 0.0351, 0.7339], ["B", 0.3557, 0.6062, 0.8471], ["O", 0.4032, 0.7431, 0.6936], ["O", 0.6248, 0.7451, 0.7246], ["N", 0.6654, 0.216, 0.919], ["B", 0.7858, 0.4068, 0.6758], ["O", 0.9306, 0.0949, 0.6976], ["O", 0.0303, 0.0103, 0.6041], ["O", 0.2476, 0.3681, 0.6526]]}, "definitions": "The barrier for holes is the channel's valence edge less the insulator's, and that for electrons is the insulator's conduction edge less the channel's. By our own rule, the glass's valence edge passes over one filled level for every 20 anions, which in oxides usually puts it 0.2 to 0.7 eV under the highest, and with nitrogen can put it further. Its conduction edge passes over up to as many empty levels that are spread over fewer than ten atoms.", "run_times": ["r²SCAN and HSE06 on the channel's crystal (8 atoms): 8 s on 16 vCPUs (Intel Xeon).", "melt, quench and vibrations of the glass with PET-MAD, 6 runs (137 atoms): 1,331 to 2,767 s each on 4 vCPUs (AMD EPYC, Intel Xeon).", "r²SCAN relaxation of the glass in the DFT code, 6 runs (137 atoms): 206 to 700 s each on 16 vCPUs (AMD EPYC, Intel Xeon).", "levels of the glass in the DFT code, once with HSE06 and twice with dielectric-dependent PBE0, 6 runs (137 atoms): 286 to 802 s each on 16 vCPUs (AMD EPYC, Intel Xeon).", "melt and quench of the insulator on the channel with PET-MAD, 10 runs (307 atoms): 1,260 to 2,042 s each on 16 vCPUs (AMD EPYC).", "r²SCAN relaxation of the stack in the DFT code, 10 runs (403 atoms): 172 to 356 s each on 16 vCPUs (AMD EPYC, Intel Xeon)."]}